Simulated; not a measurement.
{"formula": "Sc4Pd2Ga5", "space_group": "P2/m", "property": "optical response and colour of a metal", "method": {"name": "r²SCAN", "program": "dft", "known_error": "In our tests on 21 metals, its reflectance near 633 nm missed the measured one by 4 percentage points in the median, but by 19 to 28 in copper, TiN and AuAl₂, and in an earlier test by 38 in VN."}, "notes": ["The spectrum is that of independent particles, without local fields or spin–orbit coupling. The free electrons' damping isn't calculated, but taken as 0.1 eV. The transitions between bands are smeared by 0.1 eV, and their lifetimes, which would smooth peaks and dips, are left out.", "A reflectance is a flat surface's at normal incidence, and the colour is that of its mirror reflection in daylight. They and ε are means over polarisations. The film is free-standing and has that mean ε, and the sunlight is AM1.5G. The sphere is far smaller than the wavelength, and a value for a range is a mean over photon energy.", "The lowest plasmon is taken as the first energy at which ε₁ rises through zero with an ε₂ under 2, or under 5 if that zero is sharp. The strongest peak of energy loss can lie far higher. Over 8 eV ε₁ often grazes zero, so the plasmon can be many eV wide, and another zero could have counted. Its energy hasn't been tested against measurement."], "values": {"unscreened_plasma_energy_of_free_electrons_eV": 3.91, "least_unscreened_plasma_energy_over_polarisations_eV": 2.85, "polarisation_of_plasmon_and_onset": "in the direction in which the crystal conducts best", "lowest_plasmon_eV": 13.36, "interband_onset_eV": null, "reflectance_percent": {"450 nm": 49, "550 nm": 52, "633 nm": 60, "650 nm": 62}, "permittivity_at_633_nm": {"ε1": -6.8, "ε2": 16}, "interband_ε2": {"0.5 eV": 94, "0.75 eV": 56, "1 eV": 43, "1.25 eV": 32, "1.5 eV": 26, "2 eV": 15, "3 eV": 13, "5 eV": 9.2}, "plasmonic_quality_−ε1/ε2_at_633_nm": 0.43, "colour_CIELAB": {"L*": 78, "a*": 4, "b*": 5, "C*": 6}, "sunlight_absorbed_by_an_opaque_piece_percent": 38, "daylight_through_a_10_nm_film_percent": 30, "width_of_hyperbolic_range_eV": 0.0, "absorption_of_a_small_sphere_in_water_um2_per_um3": {"400 to 700 nm": 18, "700 to 1350 nm": 4.5}, "mean_interband_ε2_from_800_to_2500_nm": 46}, "structure": {"cell": {"a": 6.906, "b": 3.212, "c": 9.015, "beta": 94.51}, "sites": [["Sc", "2m", 0.243, 0, 0.5574], ["Sc", "2m", 0.3289, 0, 0.1198], ["Pd", "2n", 0.4301, 0.5, 0.3553], ["Ga", "1b", 0, 0.5, 0], ["Ga", "2n", 0.0521, 0.5, 0.3015], ["Ga", "2n", 0.3094, 0.5, 0.8414]], "relaxed_in": "r²SCAN", "starting_structure": "a guess, made by putting other elements into a known structure and scaling its cell"}, "ground_state": {"method": "r²SCAN", "program": "dft", "energy_above_hull_meV_per_atom": 121, "magnetic_order": "none"}, "notes_on_the_results": {"notes": ["The free electrons' plasma energy is 3.91 eV (5.0 along b, 3.6 at 9° from c and 2.9 nearly perpendicular to the bc plane). The plasmon is given for light polarised in the direction in which the crystal conducts best. That polarisation's ε₁ first rises through zero at 2.84 eV, but with an ε₂ of 12 that is too damped to count as a plasmon. The lowest zero that is sharp, or has little loss, is the plasmon at 13.36 eV.", "For light polarised in the direction in which the crystal conducts best, the ε₂ of the transitions between bands is already over 1 at 0.3 eV, the lowest energy that is looked at, so no onset is given. A clear window, in which it stays under 1 just above the plasmon, is looked for only where the plasmon lies under 5 eV.", "At 633 nm, by axis, ε is −11 + 13i along b, −5.4 + 19i at 41° from c and −4.2 + 14i at 36° from a. Depending on the polarisation, the reflectance runs from 55 to 67%, a contrast of 12 points.", "The absorption of a small sphere of it in water has no strong, clear peak between 0.5 and 5 eV, but rises to 61 μm² per μm³ by 5 eV. The sphere's plasmon needs ε₁ near −3.5 and a small ε₂.", "From 2.84 eV to 3.51 eV, ε₁ is negative for one polarisation and positive for another, and that is the widest of several such stretches. But to count as hyperbolic it has to be larger in size than ε₂ in both, and no such range is 0.05 eV wide. Within that stretch it comes nearest at 3.32 eV, where ε is −2.6 + 11i at 24° from c and 1.5 + 13i at 20° from a."]}, "run_times": {"this_property": ["r²SCAN single point with independent-particle optics (11 atoms, 280 k-points, 140-point k-mesh for the optics, 164 bands, k·p interpolation between the k-points): 42 s on 16 vCPUs (AMD EPYC)."]}}